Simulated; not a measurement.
{"material": "amorphous Si₀.₈Al₀.₂O₁.₉ on monolayer WSe₂", "family": "amorphous insulators on monolayer channels", "design": {"channel": "WSe2", "host": "Si", "guest": "Al", "share": 0.2, "nitrogen": 0}, "what": "one cell of amorphous Si₀.₈Al₀.₂O₁.₉", "formula": "Al8O76Si32", "method": "Quenched from the melt with the learned potential PET-MAD, which also gave the vibrations, and relaxed with its cell in r²SCAN (our DFT code). The gap with vibrations is from one snapshot, so its difference from the gap at rest is noisy. A gap is at Γ. It passes over one filled level for every 20 anions, and up to as many empty ones that are spread over fewer than ten atoms. The optical permittivity is from r²SCAN in VASP.", "check_against_measurements": {"summary": "This method failed its check, against 20 barriers for holes by photoemission on MoS₂ and WS₂ of one or more layers. A change of insulator was 1.31 eV off (root mean square), where 0.5 was allowed and predicting no change gives 1.28. The values were 1.0 eV off, and the worst, one each of TiO₂ and ZnO, 2.5 eV. Three changes of channel on silica were 0.95 eV off, against 0.57. Six conduction edges by internal photoemission were from 0.4 eV too low to 1.4 eV too high. These figures are from before hydrogen was tethered to the anions in the melt. The channel's gap, which the barrier for electrons subtracts, is unchecked, as are the density, the permittivity and the bonds.", "properties": {}}, "caveats": ["By our own rule, a cell is partly crystallised if its cations' strongest Bragg peak is over half a perfect crystal's. Glassy ones have 0.15 to 0.4 of it, and some lie between.", "The hybrid's gaps of these glasses can miss those of real films by about 2 eV either way. Silica's is 9.9 eV against a measured 8.9 (Afanas'ev and Stesmans, 2000)."], "quench_ps": 13.8, "partly_crystallised": false, "density_g_cm3": 2.239, "optical_permittivity_zz": 2.146, "gap_ev": {"r2scan": 5.247, "hse06": 6.371, "dielectric_dependent_pbe0": 9.376, "dielectric_dependent_pbe0_with_vibrations": 8.981}, "cations": {"Al": {"anions_around": 4.0, "median_bond_angstrom": 1.745}, "Si": {"anions_around": 4.0, "median_bond_angstrom": 1.62}}, "largest_force_left_ev_angstrom": 0.037, "structure_from_learned_potential": {"lattice_angstrom": [[12.028, 0.0, 0.0], [0.0, 12.028, 0.0], [0.0, 0.0, 12.028]], "sites_fractional": [["O", 0.3334, 0.3513, 0.9265], ["O", 0.6697, 0.3383, 0.9118], ["O", 0.4737, 0.6195, 0.9578], ["O", 0.3865, 0.7791, 0.1552], ["Si", 0.4445, 0.6287, 0.4573], ["O", 0.6695, 0.1914, 0.5016], ["O", 0.5779, 0.9885, 0.9782], ["Si", 0.67, 0.8696, 0.3526], ["Si", 0.7269, 0.415, 0.0032], ["Si", 0.6404, 0.8874, 0.6103], ["O", 0.0068, 0.0489, 0.8037], ["Al", 0.8077, 0.8177, 0.7792], ["Si", 0.1458, 0.8855, 0.3854], ["O", 0.2262, 0.2714, 0.0732], ["Si", 0.6743, 0.8951, 0.9823], ["O", 0.1855, 0.5104, 0.2842], ["Si", 0.9347, 0.3201, 0.4285], ["Si", 0.9915, 0.4114, 0.0428], ["Si", 0.9997, 0.1891, 0.5641], ["Si", 0.8326, 0.6599, 0.3135], ["O", 0.9768, 0.4404, 0.4671], ["O", 0.7594, 0.9029, 0.8804], ["O", 0.0081, 0.2906, 0.1071], ["O", 0.7188, 0.7989, 0.6693], ["Si", 0.1856, 0.8359, 0.6271], ["Si", 0.9966, 0.5702, 0.4966], ["O", 0.4607, 0.3187, 0.1109], ["O", 0.7335, 0.5749, 0.3134], ["O", 0.4206, 0.6756, 0.3329], ["O", 0.204, 0.1562, 0.8116], ["O", 0.1745, 0.9443, 0.8744], ["Al", 0.1648, 0.1399, 0.3597], ["O", 0.0462, 0.2235, 0.4326], ["O", 0.5749, 0.5957, 0.4626], ["O", 0.0936, 0.1134, 0.9998], ["O", 0.0265, 0.8288, 0.3491], ["Si", 0.3838, 0.6537, 0.8652], ["Si", 0.4589, 0.0503, 0.9632], ["O", 0.4242, 0.7261, 0.5445], ["O", 0.4743, 0.2859, 0.4598], ["O", 0.795, 0.7967, 0.3491], ["O", 0.4786, 0.3782, 0.772], ["O", 0.1877, 0.816, 0.4941], ["O", 0.5776, 0.8174, 0.2733], ["O", 0.484, 0.095, 0.5482], ["Si", 0.9208, 0.8345, 0.2714], ["O", 0.0305, 0.5127, 0.1288], ["O", 0.7384, 0.9246, 0.0973], ["O", 0.0807, 0.4084, 0.9429], ["O", 0.3229, 0.5408, 0.8238], ["O", 0.7083, 0.9879, 0.3046], ["O", 0.1272, 0.0122, 0.4129], ["Si", 0.3558, 0.4103, 0.8056], ["Si", 0.1216, 0.0684, 0.8764], ["O", 0.3842, 0.0958, 0.0644], ["O", 0.6711, 0.4029, 0.4494], ["Si", 0.6306, 0.5091, 0.3769], ["O", 0.1277, 0.9547, 0.6479], ["O", 0.2323, 0.8649, 0.2852], ["O", 0.2513, 0.3625, 0.7323], ["O", 0.9044, 0.954, 0.2199], ["Al", 0.229, 0.5393, 0.4132], ["Si", 0.1563, 0.5592, 0.1621], ["O", 0.8625, 0.4235, 0.005], ["Al", 0.2151, 0.4004, 0.9958], ["O", 0.6318, 0.8612, 0.4774], ["O", 0.9476, 0.6295, 0.6082], ["O", 0.1698, 0.6951, 0.1681], ["O", 0.3059, 0.8407, 0.6811], ["O", 0.8908, 0.2661, 0.5455], ["O", 0.6288, 0.2576, 0.2958], ["O", 0.9551, 0.0666, 0.5919], ["O", 0.3151, 0.1997, 0.6174], ["O", 0.6809, 0.0141, 0.6226], ["Si", 0.7817, 0.0088, 0.1905], ["Si", 0.2187, 0.2358, 0.7023], ["Si", 0.39, 0.185, 0.505], ["Si", 0.4855, 0.7284, 0.2286], ["O", 0.0961, 0.2321, 0.644], ["O", 0.2957, 0.7494, 0.9039], ["Al", 0.3778, 0.2397, 0.0287], ["Si", 0.0035, 0.984, 0.686], ["O", 0.2301, 0.8808, 0.0637], ["Al", 0.5612, 0.3549, 0.1963], ["O", 0.5462, 0.4661, 0.2853], ["Si", 0.5885, 0.6424, 0.0222], ["O", 0.356, 0.5305, 0.4732], ["O", 0.1283, 0.1471, 0.2223], ["O", 0.8975, 0.7159, 0.2067], ["Al", 0.5665, 0.2738, 0.8275], ["Si", 0.6073, 0.1259, 0.6037], ["O", 0.4789, 0.1761, 0.9063], ["Si", 0.2533, 0.8015, 0.1682], ["O", 0.3863, 0.9504, 0.9048], ["O", 0.9321, 0.8657, 0.6864], ["O", 0.6074, 0.1969, 0.7138], ["O", 0.5584, 0.6456, 0.1537], ["O", 0.6339, 0.7654, 0.9881], ["O", 0.6765, 0.542, 0.0042], ["O", 0.5169, 0.8838, 0.6619], ["Si", 0.4268, 0.7868, 0.663], ["O", 0.9012, 0.7071, 0.8048], ["O", 0.7912, 0.1367, 0.1652], ["O", 0.2441, 0.5167, 0.0724], ["Si", 0.9794, 0.7238, 0.6994], ["Si", 0.1124, 0.2015, 0.1031], ["Al", 0.7651, 0.2626, 0.2259], ["O", 0.9263, 0.6295, 0.3993], ["O", 0.2995, 0.1661, 0.4081], ["O", 0.8641, 0.3118, 0.3188], ["Si", 0.6068, 0.284, 0.4302], ["O", 0.1271, 0.5876, 0.497], ["O", 0.7007, 0.3605, 0.1307], ["O", 0.4541, 0.701, 0.7607], ["O", 0.1116, 0.7426, 0.693], ["Si", 0.2757, 0.8801, 0.9364]]}, "structure_after_r2scan": {"lattice_angstrom": [[11.859, -0.087, -0.061], [-0.087, 11.987, -0.152], [-0.061, -0.152, 12.162]], "sites_fractional": [["O", 0.3349, 0.3545, 0.927], ["O", 0.6667, 0.3327, 0.9159], ["O", 0.4686, 0.6193, 0.956], ["O", 0.3899, 0.7855, 0.1587], ["Si", 0.4483, 0.6324, 0.4564], ["O", 0.6724, 0.1954, 0.5011], ["O", 0.5791, 0.9858, 0.963], ["Si", 0.6777, 0.8662, 0.3614], ["Si", 0.723, 0.412, 0.0083], ["Si", 0.6455, 0.8896, 0.6156], ["O", 0.0017, 0.051, 0.7986], ["Al", 0.8132, 0.8173, 0.7889], ["Si", 0.1476, 0.89, 0.3821], ["O", 0.2274, 0.2688, 0.0694], ["Si", 0.6734, 0.8927, 0.9856], ["O", 0.1843, 0.5172, 0.2865], ["Si", 0.9332, 0.3193, 0.4322], ["Si", 0.991, 0.411, 0.0445], ["Si", 0.9977, 0.1838, 0.5598], ["Si", 0.8393, 0.6562, 0.3089], ["O", 0.9755, 0.4404, 0.4724], ["O", 0.7732, 0.8979, 0.898], ["O", 0.0077, 0.291, 0.1072], ["O", 0.7172, 0.804, 0.6836], ["Si", 0.1859, 0.8402, 0.6214], ["Si", 0.9989, 0.572, 0.4929], ["O", 0.4603, 0.3197, 0.1094], ["O", 0.7377, 0.5709, 0.3117], ["O", 0.4187, 0.6782, 0.3343], ["O", 0.2045, 0.15, 0.812], ["O", 0.1638, 0.9393, 0.8755], ["Al", 0.1628, 0.142, 0.3568], ["O", 0.0445, 0.2231, 0.4316], ["O", 0.5814, 0.6046, 0.4597], ["O", 0.0887, 0.1123, 0.9975], ["O", 0.029, 0.8301, 0.3412], ["Si", 0.3809, 0.6551, 0.862], ["Si", 0.4588, 0.0485, 0.9567], ["O", 0.4268, 0.7274, 0.5471], ["O", 0.4744, 0.288, 0.4681], ["O", 0.8026, 0.7935, 0.3487], ["O", 0.4784, 0.3772, 0.7725], ["O", 0.1893, 0.8214, 0.4889], ["O", 0.5819, 0.8148, 0.2823], ["O", 0.4868, 0.092, 0.5409], ["Si", 0.9216, 0.8331, 0.2644], ["O", 0.0299, 0.5146, 0.1302], ["O", 0.7167, 0.9248, 0.1091], ["O", 0.0807, 0.407, 0.9463], ["O", 0.3211, 0.5403, 0.8173], ["O", 0.7167, 0.9861, 0.3174], ["O", 0.124, 0.0163, 0.4116], ["Si", 0.3545, 0.409, 0.8062], ["Si", 0.1168, 0.0661, 0.875], ["O", 0.3903, 0.0955, 0.0609], ["O", 0.6718, 0.4077, 0.4519], ["Si", 0.633, 0.5113, 0.3778], ["O", 0.1272, 0.9587, 0.6448], ["O", 0.2358, 0.875, 0.2831], ["O", 0.2494, 0.3551, 0.734], ["O", 0.9026, 0.9503, 0.2116], ["Al", 0.2319, 0.5423, 0.4143], ["Si", 0.1575, 0.5623, 0.1649], ["O", 0.86, 0.4223, 0.008], ["Al", 0.2169, 0.3998, 0.9992], ["O", 0.644, 0.8536, 0.4852], ["O", 0.9407, 0.6368, 0.5963], ["O", 0.1714, 0.6988, 0.169], ["O", 0.3064, 0.8462, 0.6787], ["O", 0.8902, 0.2639, 0.5462], ["O", 0.6242, 0.26, 0.2988], ["O", 0.9493, 0.0613, 0.5848], ["O", 0.318, 0.1907, 0.6201], ["O", 0.6874, 0.0178, 0.6197], ["Si", 0.7768, 0.0066, 0.1977], ["Si", 0.2197, 0.2267, 0.703], ["Si", 0.3905, 0.1831, 0.5066], ["Si", 0.4858, 0.7297, 0.2321], ["O", 0.0969, 0.2209, 0.642], ["O", 0.2889, 0.7471, 0.9016], ["Al", 0.3788, 0.2383, 0.0244], ["Si", 0.0007, 0.9855, 0.6809], ["O", 0.2301, 0.8815, 0.0629], ["Al", 0.5582, 0.3558, 0.1997], ["O", 0.543, 0.4675, 0.2891], ["Si", 0.5843, 0.6408, 0.0238], ["O", 0.3618, 0.5299, 0.4707], ["O", 0.1279, 0.149, 0.2198], ["O", 0.8957, 0.7129, 0.2003], ["Al", 0.5642, 0.2718, 0.8254], ["Si", 0.6106, 0.1269, 0.5995], ["O", 0.4747, 0.1739, 0.9002], ["Si", 0.2552, 0.8071, 0.1682], ["O", 0.3795, 0.9491, 0.9007], ["O", 0.9306, 0.8655, 0.6853], ["O", 0.6068, 0.1972, 0.7107], ["O", 0.5549, 0.6459, 0.1538], ["O", 0.632, 0.7621, 0.9878], ["O", 0.671, 0.5382, 0.0084], ["O", 0.5192, 0.8898, 0.663], ["Si", 0.428, 0.791, 0.6646], ["O", 0.9073, 0.706, 0.8007], ["O", 0.7862, 0.1342, 0.1717], ["O", 0.2468, 0.5158, 0.0788], ["Si", 0.9782, 0.7262, 0.6925], ["Si", 0.1113, 0.201, 0.1016], ["Al", 0.7614, 0.2624, 0.2293], ["O", 0.9404, 0.6245, 0.3861], ["O", 0.2983, 0.169, 0.4091], ["O", 0.8617, 0.3119, 0.3227], ["Si", 0.6067, 0.287, 0.4334], ["O", 0.1318, 0.5875, 0.5016], ["O", 0.6991, 0.3593, 0.1347], ["O", 0.4527, 0.7077, 0.7627], ["O", 0.112, 0.7451, 0.6835], ["Si", 0.2686, 0.8782, 0.9351]]}, "run_times": ["r²SCAN and HSE06 on the channel in our DFT code, 2 runs (3 to 12 atoms): 24 to 45 s each on 16 vCPUs (AMD EPYC, Intel Xeon).", "melt, quench and vibrations of the glass with PET-MAD, 6 runs (116 atoms): 2,184 to 2,346 s each on 4 vCPUs (AMD EPYC).", "r²SCAN relaxation of the glass in our DFT code, 6 runs (116 atoms): 107 to 225 s each on 16 vCPUs (AMD EPYC, Intel Xeon).", "levels of the glass in our DFT code, once with HSE06 and twice with dielectric-dependent PBE0, 6 runs (116 atoms): 189 to 423 s each on 16 vCPUs (AMD EPYC).", "melt and quench of the film with PET-MAD, 16 runs (157 atoms): 2,177 to 3,056 s each on 4 vCPUs (AMD EPYC).", "relaxation of the sheet on the film with PET-MAD and D3, 16 runs (193 atoms): 423 to 910 s each on 4 vCPUs (AMD EPYC).", "r²SCAN+rVV10 relaxation of the stack in our DFT code, 16 runs (193 atoms): 66 to 148 s each on 16 vCPUs (AMD EPYC, Intel Xeon)."]}